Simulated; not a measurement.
{"formula": "LiCaN", "space_group": "Pnma", "property": "band gap under pressure", "method": {"name": "r²SCAN, from cells of slightly less and more volume with the shape and atoms relaxed, at 0 K", "program": "dft", "known_error": "In our tests of r²SCAN on nine mostly stiff crystals without moments, the gap's dE/d ln V was on average 1.0 eV from the measured one and its dE/dP 7 meV per GPa, though a soft crystal's error per GPa can be many times that."}, "notes": ["The remaining notes are on the crystal's structure and ground state.", "The gap in r²SCAN is typically 20 to 30% too narrow, by our tests."], "values": {"gap_slope_with_pressure_meV_per_GPa": 50.6, "gap_slope_with_log_volume_eV": -3.81, "least_direct_gap_slope_with_log_volume_eV": -3.81, "hydrostatic_bulk_modulus_GPa": 75.3}, "structure": {"cell": {"a": 8.453, "b": 3.643, "c": 5.507}, "sites": [["Li", "4c", 0.047, 0.25, 0.074], ["Ca", "4c", 0.156, 0.25, 0.5255], ["N", "4c", 0.4075, 0.25, 0.7393]], "relaxed_in": "r²SCAN", "starting_structure": "a calculated one from the Materials Project"}, "ground_state": {"method": "r²SCAN", "program": "dft", "energy_above_hull_meV_per_atom": 0, "band_gap_eV": 1.91, "magnetic_order": "none"}, "notes_on_the_results": {"notes": ["With 2% less and more volume (steps of 0.02 in ln V), and the shape and atoms relaxed, the pressure changes by +1.57 and −1.45 GPa, which is a bulk modulus of 75.3 GPa. Each 1% of volume changes a by 0.31%, b by 0.34% and c by 0.35%.", "The r²SCAN gap changes by +77 meV when squeezed and by −76 meV when stretched, so dE/d ln V is −3.81 eV and dE/dP is 50.6 meV per GPa.", "The gap stays direct, so the least direct gap has nearly the same slope."]}, "run_times": {"this_property": ["r²SCAN relaxation in a fixed cell, 6 runs (12 atoms, 240 k-points): from 6 s (1 step) to 12 s (4 steps) on 16 vCPUs (AMD EPYC), summing to 51 s.", "r²SCAN single point with band energies, 3 runs (12 atoms, bands at 57 k-points): from 13 s (60 k-points) to 15 s (48 k-points) on 4 vCPUs (AMD EPYC), summing to 41 s.", "Together these used 16 vCPU-minutes."]}}